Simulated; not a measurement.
{"formula": "Hf3TiN2", "space_group": "Amm2", "property": "plasma frequency and Fermi velocity", "method": {"name": "r²SCAN", "program": "The DFT code and BoltzTraP2 26.3.1", "known_error": "In our tests on 28 metals, its plasma frequencies missed the measured ones by 13% in the median and were mostly too high, most of all in the magnets Fe and FeSn, at 1.7 and 2.6 times the measured."}, "notes": ["BoltzTraP2 interpolated the bands from 960 irreducible k-points. The sums over the Fermi surface are at 300 K, without spin–orbit coupling. The plasma frequency is Drude's, unscreened. All electrons are taken to have one mean free path λ, which isn't calculated. Correlations that make electrons heavier are left out."], "values": {"plasma_frequency_eV": 3.87, "rms_fermi_velocity_1e5_m_per_s": 4.45, "resistivity_times_mean_free_path_1e-16_ohm_m2": 15.1, "lowest_plasma_frequency_eV": 2.85, "highest_plasma_frequency_eV": 5.26, "resistivity_times_mean_free_path_along_best_axis_1e-16_ohm_m2": 8.15, "resistivity_times_mean_free_path_along_worst_axis_1e-16_ohm_m2": 27.6}, "structure": {"cell": {"a": 3.198, "b": 7.536, "c": 7.269}, "sites": [["Hf", "2a", 0, 0, 0], ["Hf", "4e", 0.5, 0.2068, 0.298], ["Ti", "2a", 0, 0, 0.5968], ["N", "2a", 0, 0, 0.3058], ["N", "2b", 0.5, 0, 0.7848]], "relaxed_in": "r²SCAN", "starting_structure": "a calculated one from the Open Quantum Materials Database"}, "ground_state": {"method": "r²SCAN", "program": "dft", "energy_above_hull_meV_per_atom": 35, "magnetic_order": "none"}, "notes_on_the_results": {"notes": ["The plasma frequency is 5.26 eV along a, 3.02 along c and 2.85 along b, with a root mean square of 3.87.", "The resistivity times λ is 8.15 × 10⁻¹⁶ Ω m² along a, 24.8 along c and 27.6 along b, with a harmonic mean of 15.1."]}, "run_times": {"this_property": ["r²SCAN single point with band energies, 3 runs (6 atoms, 512 k-points): from 24 s (bands at 155 k-points) to 31 s (bands at 320 k-points) on 4 vCPUs (AMD EPYC), summing to 83 s.", "r²SCAN single point with band energies, 2 runs (6 atoms, 512 k-points): 11 s (bands at 375 k-points) and 22 s (bands at 960 k-points) on 16 vCPUs (AMD EPYC).", "BoltzTraP2, band interpolation and Boltzmann transport, 3 runs (6 atoms, 6 bands): from 4 s (155 irreducible k-points) to 7 s (960 irreducible k-points) on 4 vCPUs (Intel Xeon), summing to 15 s.", "Together these used 15 vCPU-minutes."]}}